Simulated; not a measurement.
{"formula": "TiNi", "space_group": "Pm-3m", "property": "the elastic constants, and the bulk, shear and Young's moduli", "method": {"name": "small strains, starting from the crystal as relaxed in r²SCAN+D3", "program": "our DFT code", "run_in": "r²SCAN+D3", "as_run": ["Our DFT code strained the relaxed crystal, in r²SCAN+D3."], "in_general": "The cell is strained slightly along each independent direction, its atoms are relaxed, and the elastic constants are read from the stresses, in the ground state's own method and magnetic order. The moduli are Hill's means for a dense polycrystal at 0 K. They say how a perfect crystal gives at first, and nothing of when it yields or breaks. Our DFT code, VASP or ABINIT gives the forces and stresses, and our own scripts fit the constants to them. Outside our DFT code they also relax the atoms, and they correct VASP's stress for its cutoff."}, "notes": ["Our DFT code strained the relaxed crystal, in r²SCAN+D3."], "structure": {"cell": {"a": 2.97}, "sites": [["Ti", "1a", 0, 0, 0], ["Ni", "1b", 0.5, 0.5, 0.5]], "relaxed_in": "r²SCAN+D3", "starting_structure": "a calculated one from the Materials Project"}, "values": {"bulk_modulus_in_GPa": 181, "shear_modulus_in_GPa": 35, "Young's_modulus_in_GPa": 99}, "notes_on_the_results": {"notes": ["Elastic constants in GPa (atoms relaxed under strains of about 2%): C₁₁ = 209, C₁₂ = 167, C₄₄ = 49.9.", "A polycrystal, by Hill's mean: bulk modulus 181 GPa, shear modulus 35.1 GPa, Young's modulus 99.0 GPa, Poisson's ratio 0.41."]}, "run_times": {"this_calculation": ["Our DFT code, r²SCAN+D3 relaxation in a fixed cell for the elastic constants, 2 runs (2 atoms, 27×27×27 k-mesh, 1 step): 11 to 24 s each on 16 vCPUs."]}}